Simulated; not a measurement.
{"formula": "InAlTeO6", "space_group": "P-31c", "property": "phonon spectrum", "method": {"name": "harmonic phonons by finite displacements in r²SCAN", "program": "The DFT code for the forces and phonopy 4.13 for the interpolation, with our own scripts for the force constants and sums", "known_error": "In our tests of r²SCAN on insulators without moments, the highest optical frequency at Γ, without any longitudinal shift, was typically 1.3% from the measured one (91 crystals) and the entropy at 298 K 1.2% (62), with nine in ten within about 6 and 4%, but one soft polar mode was 30% too low."}, "notes": ["The force constants are from frozen waves at 4 distinct wavevectors, on a superlattice that is at least 9 Å across.", "The LO–TO splitting is from Born charges and ε∞ found by perturbation theory with r²SCAN.", "The optical frequencies at Γ are without the shift of the longitudinal modes.", "On a superlattice under 10 Å across the displacements may be off by 5% or more, since it has few of the long waves on which they rest.", "The sums over the modes are given whether or not the crystal survives to each temperature, and leave out anharmonicity and thermal expansion.", "An instability between the calculated wavevectors could be missed, as could a weak one to a uniform strain.", "The Debye temperature is that of a Debye spectrum with the same mean frequency, and can lie far from the usual one, which rests on the sound waves.", "The dispersion's lines are in the reciprocal axes of the conventional cell, and run from Γ up to the wave that doubles the primitive cell. A point with * is interpolated, which is least sure for the lowest branches, and can make a real mode imaginary. At ζ = 0 the longitudinal modes have their shift for that direction. On a superlattice under 10 Å across, a low mode with * can be off by half or more, as one was in our test of HfVGe.", "The values leave out spin–orbit coupling.", "The remaining notes are on the crystal's structure and ground state.", "The gap in r²SCAN is typically 20 to 30% too narrow, by our tests."], "structure": {"cell": {"a": 4.998, "c": 9.197}, "sites": [["In", "2b", 0, 0, 0], ["Al", "2c", "1/3", "2/3", 0.25], ["Te", "2d", "2/3", "1/3", 0.25], ["O", "12i", 0.0031, 0.3611, 0.1371]], "relaxed_in": "r²SCAN", "starting_structure": "a calculated one from the Alexandria database"}, "values": {"has_imaginary_modes": false, "highest_frequency_cm-1": 786, "optical_frequencies_at_gamma_cm-1": [115, 115, 144, 144, 162, 168, 188, 188, 205, 231, 238, 251, 251, 298, 298, 352, 352, 367, 374, 374, 384, 397, 426, 445, 445, 446, 446, 479, 479, 484, 484, 556, 556, 557, 570, 570, 580, 606, 606, 622, 633, 633, 634, 655, 702, 702, 723, 723, 735, 738, 785], "highest_longitudinal_frequency_at_gamma_cm-1": 786, "frequencies_at_zone_boundary_cm-1": {"A": [67, 67, 67, 67, 107, 107, 174, 174, 174, 174, 211, 211, 245, 245, 272, 272, 272, 272, 366, 366, 366, 366, 371, 371, 416, 416, 446, 446, 446, 446, 482, 482, 482, 482, 563, 563, 563, 563, 586, 586, 617, 617, 617, 617, 629, 629, 715, 715, 715, 715, 736, 736, 784, 784], "M": [89, 119, 125, 135, 147, 151, 153, 157, 157, 181, 204, 219, 234, 240, 274, 282, 300, 301, 319, 337, 352, 363, 369, 375, 384, 387, 423, 444, 446, 454, 494, 504, 507, 510, 522, 548, 566, 569, 593, 604, 632, 642, 649, 651, 653, 665, 670, 674, 704, 715, 740, 753, 754, 762], "L": [112, 112, 126, 126, 143, 143, 149, 149, 179, 179, 215, 215, 229, 229, 275, 275, 309, 309, 330, 330, 354, 354, 368, 368, 387, 387, 425, 425, 455, 455, 501, 501, 506, 506, 540, 540, 570, 570, 596, 596, 630, 630, 644, 644, 669, 669, 682, 682, 701, 701, 747, 747, 757, 757]}, "dispersion_cm-1": {"(ζ, 0, 0)": {"ζ = 0": [0, 0, 0, 115, 115, 144, 145, 162, 168, 188, 205, 205, 231, 238, 251, 253, 298, 298, 352, 367, 374, 374, 379, 384, 397, 426, 445, 446, 446, 447, 479, 479, 484, 494, 556, 557, 570, 570, 580, 606, 606, 622, 628, 633, 634, 655, 697, 702, 702, 723, 735, 738, 785, 786], "ζ = 1/4*": [71, 81, 108, 129, 133, 136, 150, 164, 169, 181, 190, 212, 223, 236, 263, 264, 295, 300, 344, 358, 358, 370, 375, 381, 406, 414, 424, 435, 442, 444, 493, 497, 503, 505, 538, 543, 569, 575, 579, 611, 619, 623, 640, 643, 652, 652, 682, 702, 703, 711, 738, 740, 768, 778], "ζ = 1/2": [89, 119, 125, 135, 147, 151, 153, 157, 157, 181, 204, 219, 234, 240, 274, 282, 300, 301, 319, 337, 352, 363, 369, 375, 384, 387, 423, 444, 446, 454, 494, 504, 507, 510, 522, 548, 566, 569, 593, 604, 632, 642, 649, 651, 653, 665, 670, 674, 704, 715, 740, 753, 754, 762]}, "(ζ, ζ, 0)": {"ζ = 0": [0, 0, 0, 115, 115, 144, 145, 162, 168, 188, 205, 205, 231, 238, 251, 253, 298, 298, 352, 367, 374, 374, 379, 384, 397, 426, 445, 446, 446, 447, 479, 479, 484, 494, 556, 557, 570, 570, 580, 606, 606, 622, 628, 633, 634, 655, 697, 702, 702, 723, 735, 738, 785, 786], "ζ = 1/3*": [114, 114, 135, 135, 136, 156, 162, 163, 163, 183, 200, 200, 244, 253, 253, 270, 302, 302, 321, 321, 362, 362, 372, 372, 410, 413, 422, 422, 436, 445, 488, 488, 510, 514, 533, 533, 569, 571, 601, 601, 630, 630, 653, 657, 657, 672, 672, 690, 698, 698, 749, 749, 752, 760], "ζ = 1/2": [89, 119, 125, 135, 147, 151, 153, 157, 157, 181, 204, 219, 234, 240, 274, 282, 300, 301, 319, 337, 352, 363, 369, 375, 384, 387, 423, 444, 446, 454, 494, 504, 507, 510, 522, 548, 566, 569, 593, 604, 632, 642, 649, 651, 653, 665, 670, 674, 704, 715, 740, 753, 754, 762]}, "(0, 0, ζ)": {"ζ = 0": [0, 0, 0, 115, 115, 144, 144, 162, 188, 188, 205, 214, 238, 245, 251, 251, 298, 298, 352, 352, 368, 374, 374, 384, 397, 426, 445, 445, 446, 446, 479, 479, 484, 484, 556, 556, 570, 570, 580, 594, 606, 606, 622, 633, 633, 634, 702, 702, 723, 723, 735, 738, 783, 785], "ζ = 1/4*": [34, 34, 56, 97, 97, 146, 158, 158, 185, 185, 207, 213, 241, 246, 257, 257, 289, 289, 357, 357, 368, 372, 372, 378, 405, 423, 445, 445, 446, 446, 480, 480, 484, 484, 558, 558, 568, 568, 581, 591, 609, 609, 624, 628, 628, 632, 706, 706, 721, 721, 735, 737, 783, 785], "ζ = 1/2": [67, 67, 67, 67, 107, 107, 174, 174, 174, 174, 211, 211, 245, 245, 272, 272, 272, 272, 366, 366, 366, 366, 371, 371, 416, 416, 446, 446, 446, 446, 482, 482, 482, 482, 563, 563, 563, 563, 586, 586, 617, 617, 617, 617, 629, 629, 715, 715, 715, 715, 736, 736, 784, 784]}}, "density_of_states": {"bin_width_cm-1": 40, "percent_of_modes": [0, 1, 4, 8, 6, 6, 3, 5, 5, 7, 7, 3, 7, 4, 6, 7, 7, 6, 5, 3]}, "mean_frequency_cm-1": 429, "mean_frequency_by_element_cm-1": {"In": 163, "Al": 427, "Te": 269, "O": 500}, "debye_temperature_of_the_mean_frequency_K": 823, "widest_gap_cm-1": 21, "branch_groups": [{"branches": 30, "range_cm-1": [0, 458], "kinetic_energy_percent": {"O": 51, "In": 20, "Te": 17, "Al": 12}}, {"branches": 20, "range_cm-1": [479, 723], "kinetic_energy_percent": {"O": 85, "Al": 11}}, {"branches": 4, "range_cm-1": [730, 786], "kinetic_energy_percent": {"O": 91}}], "zero_point_energy_meV_per_atom": 79.7, "vibrational_free_energy_meV_per_atom": {"50 K": 80, "100 K": 79, "200 K": 73, "298 K": 60, "600 K": -11, "1000 K": -160}, "vibrational_entropy_J_per_K_mol_atoms": {"50 K": 0.6, "100 K": 3.0, "200 K": 9.2, "298 K": 15.2, "600 K": 29.4, "1000 K": 41.3}, "isochoric_heat_capacity_J_per_K_mol_atoms": {"50 K": 1.7, "100 K": 5.6, "200 K": 12.7, "298 K": 17.3, "600 K": 22.5, "1000 K": 24.0}, "isochoric_specific_heat_at_298_K_J_per_g_K": 0.427, "mean_on_site_force_constant_N_per_m": {"In": 218, "Al": 328, "Te": 802, "O": 265}, "rms_displacement_along_one_axis_at_298_K_Å": {"In": 0.061, "Al": 0.061, "Te": 0.05, "O": 0.069}, "rms_displacement_along_one_axis_at_0_K_Å": {"In": 0.032, "Al": 0.043, "Te": 0.027, "O": 0.051}, "rms_displacement_by_axis_at_298_K_Å": {"In": {"c": 0.058, "perpendicular to c": 0.062}, "Al": {"c": 0.07, "perpendicular to c": 0.057}, "Te": {"c": 0.055, "perpendicular to c": 0.048}, "O": {"c": 0.072, "perpendicular to c": 0.067}}}, "ground_state": {"method": "r²SCAN", "program": "dft", "energy_above_hull_meV_per_atom": 12, "magnetic_order": "none"}, "notes_on_the_results": {"notes": ["The zone's boundary is listed only where a wave doubles the cell. The softest mode there has 37% of its kinetic energy on Te, 29% on In and 26% on O, and moves the atoms mostly perpendicular to c."]}, "run_times": {"this_property": ["r²SCAN single point (18 atoms, 96 k-points): 11 s on 4 vCPUs (AMD EPYC).", "r²SCAN single point, 47 runs: from 9 s (18 atoms, 96 k-points) to 24 s (36 atoms, 48 k-points) on 16 vCPUs (AMD EPYC), summing to 13 min.", "r²SCAN DFPT permittivity and Born charges with their ground state (18 atoms, 75 k-points, further k-points of its own for the field's response): 14 s on 16 vCPUs (AMD EPYC).", "phonopy, phonon spectrum and thermal properties from given force constants (18 atoms): 5 s on 4 vCPUs (AMD EPYC).", "phonopy, phonon density of states from given force constants (18 atoms): 3 s on 4 vCPUs (AMD EPYC).", "phonopy, phonon dispersion from given force constants (18 atoms): 2 s on 4 vCPUs (AMD EPYC).", "Together these used 3.5 vCPU-hours."]}}